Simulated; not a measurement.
{"formula": "MgTe", "space_group": "P6_3mc", "property": "orbital make-up of the electronic states", "method": {"name": "r²SCAN+rVV10, with Löwdin's projections of the states", "program": "our DFT code", "known_error": "In our tests on 61 crystals, our DFT code and VASP agreed within 0.05 eV on a centre and 1 point on a share nine times in ten, but another choice of orbitals often changes a share by 10 to 60% of itself, and typically moves a centre by 0.1 eV, or by 0.3 for an early metal's d and 0.7 for a metal's p."}, "notes": ["Our DFT code projects the states on free atoms' orbitals, made orthogonal by Löwdin's method, and our own script averages over energy, so counts and shares are approximate.", "A shell's centre is the mean energy of the middle 80% of its filled states, over all its element's atoms, and its marks are the means around their 10% and 90% points. Its count includes its share of the bonds, so a formally empty shell has one too.", "Energies are from the valence-band top, and states are counted down to −17 eV. A shell may have gaps between its marks, so its centre is a mean and needn't be a level. Weight in a distant band can pull a mark far out, and the centre too.", "The shares of the highest filled and the lowest empty state are means over any states that are degenerate with them. Those within 0.3 eV can differ, since a flatter band nearby can outweigh that state.", "These states are calculated without spin–orbit coupling, which would split Te 5p.", "The remaining notes are on the crystal's structure and ground state.", "The gap in r²SCAN+rVV10 is typically 20 to 30% too narrow, by our tests.", "With spin–orbit coupling a gap in r²SCAN+rVV10 is usually too narrow, so it needn't be nearer the real one than the gap without."], "caution": "Some of these results are doubtful; see the notes after them.", "structure": {"cell": {"a": 4.559, "c": 7.426}, "sites": [["Mg", "2b", "1/3", "2/3", 0], ["Te", "2b", "1/3", "2/3", 0.3762]], "relaxed_in": "r²SCAN+rVV10", "starting_structure": "a measured one from the Crystallography Open Database"}, "values": {"filled_shells": {"Te 5s": {"electrons_per_atom": 1.9, "centre_eV": -9.89, "lower_mark_eV": -10.2, "upper_mark_eV": -9.3}, "Te 5p": {"electrons_per_atom": 5.3, "centre_eV": -1.41, "lower_mark_eV": -2.9, "upper_mark_eV": -0.4}}, "shares_within_0.3_eV_of_the_valence_band_top_percent": {"Te 5p": 98, "the rest": 2}, "shares_within_0.3_eV_of_the_conduction_band_bottom_percent": {"Te 5s": 28, "Te 5p": 4, "the rest": 68}, "shares_of_the_highest_filled_state_percent": {"Te 5p": 98, "the rest": 2}, "shares_of_the_lowest_empty_state_percent": {"Te 5s": 30, "the rest": 70}}, "ground_state": {"method": "r²SCAN+rVV10", "program": "our DFT code", "energy_above_hull_meV_per_atom": 0, "magnetic_order": "none"}, "notes_on_the_results": {"notes": ["The rest of the states lies in shells that aren't named, such as most elements' outer s, or in no orbital, as between the atoms. At the conduction-band bottom it is so large that the named shells are a poor description. Most metals' empty p shells aren't projected on, so their neighbours' counts and shares take in part of that weight."]}, "run_times": {"this_property": ["Our DFT code, r²SCAN+rVV10 single point with density of states (4 atoms, 196 k-points, 1,568-point k-mesh for the density of states): 14 s on 4 vCPUs (AMD EPYC)."]}}